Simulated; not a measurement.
{"material": "amorphous Si₅₅H₄₅ at 1.650 g/cm³", "nominal_atomic_percent": {"H": 45.0, "Si": 55.0}, "how_its_cells_were_made": "Learned potentials (NEPs) cooled 6 melts of about 147 atoms (starting temperature 2300 to 2500 K) at 5 to 330 K/ps, at the stated density. Of several coolings of each, the amorphous one of lowest energy was annealed by the learned potential PET-MAD. The amorphous ones were 6 from NEP89. VASP, in r²SCAN+rVV10 without spin, then relaxed each glass's atoms at 0 K. Springs hindered gas molecules from forming while it was hot. The density is an input. So fast a quench leaves far more dangling bonds than a real film has, and the composition may really crystallise or unmix.", "cells": 6, "density": {"method": "It's an input.", "g_per_cm3": 1.65}, "pressure": {"method": "The static pressure at that density, in r²SCAN+rVV10 by our DFT code.", "known_error": "It was within 1.5 GPa of VASP's in 19 films. It depends on the quench, and isn't a prediction of a deposited film's stress.", "gpa": 0.6}, "thermal_conductivity": {"method": "Calculated by the harmonic theory of Allen and Feldman, in r²SCAN+rVV10 without spin, by our plane-wave PAW DFT code. That relaxed each cell's atoms again at its volume, to 0.003 eV/Å, and found its force constants by perturbation theory, at 500 eV and the k-point (¼, ¼, ¼). They were interpolated to 4×4×4 wavevectors, with the long-ranged forces of the Born charges. Those forces are left out in cells 1 and 3, where the filled and empty levels at that k-point, which may be a defect's, lie within 0.5 eV, and the levels there are smeared by 0.05 eV. A mode's diffusivity sums its couplings to the others by the heat flux, and we gave that sum's delta function a Gaussian's standard deviation of 1 to 1.1 meV, which is four spacings of the lower half of the modes. The modes have Bose–Einstein statistics, and the structure is frozen at every temperature. Anharmonicity, the long free paths of sound waves, any electrons' heat and a film's interfaces are left out.", "known_error": "It failed its check, and can read far too low. For 17 films of silicon nitride, silicon and carbon at room temperature, it gave a median 0.7 of the measured value, and 0.4 to 1.0 for eight in ten. It told them apart no better than one constant does. Hydrogenated silicon came out at a third of the measured value, and a bulk diamond-like carbon at under a tenth. Three carbon films read 0.8 to 1.5 at room temperature, and 0.4 to 0.9 at 100 K.", "numerical_tests": "In tests on ten networks' cells, more k-points moved the value at 300 K by 1% or less, and the Born charges' forces by up to 3%. Twice the atoms raised silicon's by 11%. VASP's force constants, with our own sum, agreed within about 1% in one cell.", "at_300_k_w_per_m_k": 0.383, "its_standard_error_over_the_cells": 0.004, "by_cell_at_300_k_w_per_m_k": {"1": 0.389, "2": 0.387, "3": 0.369, "4": 0.376, "5": 0.397, "6": 0.381}, "thermal_diffusivity_at_300_k_mm2_per_s": 0.245, "by_temperature_w_per_m_k": {"100 K": 0.242, "150 K": 0.301, "200 K": 0.339, "250 K": 0.365, "300 K": 0.383, "400 K": 0.405, "500 K": 0.417, "600 K": 0.424}}, "minimum_thermal_conductivity": {"method": "Cahill and Pohl's formula, for comparison, with the speeds of sound from Voigt's averages of VASP's r²SCAN+rVV10 elastic constants. For those a learned potential proposed how the ions follow a strain.", "known_error": "For 17 films, the value at 300 K was a median 0.75 of the measured one, and 0.55 to 1.5 for eight in ten. It told them apart no better than one constant does.", "longitudinal_and_transverse_speeds_km_per_s": [5.21, 3.01], "at_300_k_w_per_m_k": 0.88, "at_high_temperature_w_per_m_k": 0.98}, "thermodynamics": {"method": "Our harmonic sums over the same r²SCAN+rVV10 modes of our DFT code, at constant volume.", "known_error": "They weren't checked against measurements. They leave out anharmonicity, expansion, the glass transition and the configurational entropy.", "heat_capacity_j_per_g_k": {"100 K": 0.362, "150 K": 0.55, "200 K": 0.714, "250 K": 0.846, "300 K": 0.947, "400 K": 1.09, "500 K": 1.18, "600 K": 1.24}, "vibrational_entropy_at_300_k_j_per_k_and_mole_of_atoms": 15.1, "zero_point_energy_mev_per_atom": 126.0}, "vibrations": {"method": "Our sums over the same harmonic r²SCAN+rVV10 modes and Allen–Feldman diffusivities of our DFT code, with the cells pooled. A participation ratio is 1 where all atoms share a mode's energy equally.", "known_error": "They weren't checked against measurements. In four cells of various glasses, VASP's wavenumbers agreed within about 5 cm⁻¹ (root mean square). So small a cell describes the lowest band poorly, and overstates a localised mode's participation ratio.", "columns": ["per cent of the modes", "their mean diffusivity in mm²/s", "per cent of the conductivity at 300 K", "their mean participation ratio at Γ", "per cent of the infrared intensity at Γ, by the Born charges of cells 2, 4, 5 and 6"], "by_wavenumber_per_cm": {"0 to 100": [6.7, 0.665, 29.8, 0.26, 0.1], "100 to 200": [16.3, 0.37, 39.2, 0.32, 1.0], "200 to 300": [7.0, 0.192, 8.1, 0.21, 0.8], "300 to 400": [9.1, 0.18, 8.7, 0.28, 1.1], "400 to 500": [15.9, 0.108, 8.0, 0.25, 2.4], "500 to 600": [9.5, 0.058, 2.1, 0.11, 10.5], "600 to 700": [11.3, 0.097, 3.5, 0.1, 31.5], "700 to 800": [4.3, 0.038, 0.4, 0.05, 7.0], "800 to 900": [2.4, 0.014, 0.1, 0.04, 7.1], "900 to 1000": [2.5, 0.014, 0.1, 0.04, 4.2], "1000 to 1100": [0.1, 0.0, 0.0, 0.01, 0.0], "1600 to 1700": [0.1, 0.006, 0.0, 0.01, 2.9], "2000 to 2100": [0.8, 0.001, 0.0, 0.01, 2.1], "2100 to 2200": [10.5, 0.007, 0.0, 0.02, 21.3], "2200 to 2300": [3.5, 0.007, 0.0, 0.02, 4.2]}}, "dielectric_response": {"method": "Perturbation theory in r²SCAN+rVV10 by our DFT code, on a shifted 2×2×2 mesh, with the ions' part from the harmonic modes at Γ. One soft mode can dominate that part in a cell, so these are medians over cells 2, 4, 5 and 6.", "known_error": "These weren't checked against measurements, and defect levels in a quenched cell's gap can inflate them. In 16 cells the electronic constant was a median 7% above that of a method in VASP, and the static one 11%.", "electronic_dielectric_constant": 6.84, "static_dielectric_constant": 7.97, "mean_born_charges_e": {"H": -0.5, "Si": 0.41}}, "run_times": ["r²SCAN+rVV10 relaxation, perturbation theory and Allen–Feldman sums in our DFT code, 2 runs (147 atoms): 2,259 to 2,268 s each on 16 vCPUs (AMD EPYC).", "r²SCAN+rVV10 relaxation, perturbation theory with a field and Allen–Feldman sums in our DFT code, 4 runs (146 to 147 atoms): 1,916 to 2,794 s each on 16 vCPUs (AMD EPYC)."]}